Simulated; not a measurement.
{"formula": "Rb2Li2CeS4", "space_group": "C2/m", "property": "relaxed structure and formation energy", "method": {"name": "r²SCAN+rVV10", "program": "dft", "known_error": "On compounds with a large volume per atom in our tests, it missed measured formation enthalpies by 0.06 eV per atom and volumes by 1.7% on average. Its competing phases and elements may have used any of our builds. Put on one zero, their energies agreed within 0.13 meV per atom in nine of ten, but about one magnetic run in fifty ended in another state."}, "notes": ["A learned potential took the relaxation's first steps, and DFT finished it. No distortion of lower symmetry was looked for, except any that an order of spins or orbitals brings, so the crystal may be unstable against one.", "The hull is built from a list of measured and predicted phases of these elements, in the same method. Most of those were relaxed by a learned potential and then loosely by DFT, which in a few left the potential's cell as it was.", "A label such as S1 counts that element's sites, in the structure's order.", "The formation energy is relative to bcc Rb, bcc Li, fcc Ce and orthorhombic S₈.", "Our list of phases has no other structure of this formula, so none was compared.", "r²SCAN leaves the 4f electron of trivalent Ce at the Fermi level, which can make an insulator a metal. A partly filled 4f shell has several states in r²SCAN, and a calculation can end in one that is up to 0.1 eV per atom above the lowest.", "The gap in r²SCAN+rVV10 is typically 20 to 30% too narrow, by our tests."], "caution": "Some of these results are doubtful; see the notes after them.", "structure": {"cell": {"a": 14.881, "b": 4.135, "c": 7.592, "beta": 109.71}, "sites": [["Rb", "4i", 0.1382, 0, 0.5623], ["Li", "4i", 0.3182, 0, 0.0116], ["Ce", "2a", 0, 0, 0], ["S", "4i", 0.1935, 0, 0.1592], ["S", "4i", 0.4822, 0, 0.2265]], "relaxed_in": "r²SCAN+rVV10", "before_relaxation": {"source": "a calculated one from the Alexandria database", "space_group": "C2/m", "cell": {"a": 15.047, "b": 4.185, "c": 7.702, "beta": 109.67}, "sites": [["Rb", "4i", 0.139, 0, 0.5649], ["Li", "4i", 0.319, 0, 0.0114], ["Ce", "2a", 0, 0, 0], ["S", "4i", 0.1926, 0, 0.1559], ["S", "4i", 0.483, 0, 0.2228]]}}, "values": {"formation_energy_eV_per_atom": -1.735, "energy_above_hull_meV_per_atom": 0, "cohesive_energy_eV_per_atom": 4.13, "band_gap_eV": 1.31, "gap_is_direct": false, "least_direct_gap_eV": 1.32, "density_g_per_cm3": 3.42, "volume_Å3_per_atom": 24.44, "magnetic_order": "none", "dimensions_of_bonding": 3, "is_polar": false, "nearest_neighbours_Å": {"Li–S": 2.42, "Ce–S": 2.72, "Rb–S": 3.38}, "neighbours": {"Rb": "7 S at 3.38 to 3.49 Å", "Li": "4 S (2 at 2.42, 1 at 2.44 and 1 at 2.47 Å) [LiS₄ tetrahedron, angles 104 to 118°]", "Ce": "6 S (2 at 2.72 and 4 at 2.76 Å) [CeS₆ octahedron, angles 83 to 97°]", "S1": "3 Li (2 at 2.42 and 1 at 2.47 Å), 1 Ce at 2.72 Å and 3 Rb (2 at 3.38 and 1 at 3.43 Å)", "S2": "1 Li at 2.44 Å, 2 Ce at 2.76 Å and 4 Rb (2 at 3.46 and 2 at 3.49 Å)"}, "shortest_distances_of_other_pairs_Å": {"Li–Li": 2.86, "Li–Ce": 3.43, "Rb–Li": 3.56, "Rb–Rb": 3.9}, "lowest_mixture_of_other_formulas": [{"formula": "Rb2CeS3", "space_group": "C2/m", "share_of_atoms": 0.667, "formation_energy_eV_per_atom": -1.811, "structure_is_from": "Alexandria"}, {"formula": "Li2S", "space_group": "Fm-3m", "share_of_atoms": 0.333, "formation_energy_eV_per_atom": -1.511, "structure_is_from": "the Materials Project"}], "energy_above_that_mixture_meV_per_atom": -24}, "notes_on_the_results": {"notes": ["Through its 4 S, Li shares edges with 2 Li and 2 Ce, and corners with 2 Li (Li–S–Li 118°) and 1 Ce. Through its 6 S, Ce shares edges with 4 Li and 2 Ce, and corners with 2 Li. That count leaves out Rb.", "The relaxed crystal is itself among the listed phases, one from Alexandria.", "No moments survive from a start with parallel spins.", "The band gap is indirect, from the zone-boundary point k = (1, 0, −0.5) to Γ. The least direct gap lies at the zone-boundary point k = (1, 0, −0.5). Here k is in the reciprocal axes of the conventional cell.", "Its Ce comes out tetravalent, with no moment, which is doubtful in a compound without N, O, F or Cl: in our tests Ce was trivalent in all 30 such compounds that had a gap and a measured structure, though most of their formulas ask for that. So the real crystal, if it exists, may have moments on Ce, and then a narrower gap or none, whatever the method's usual error."]}, "run_times": {"relaxation_and_ground_state": ["The learned potential PET-MAD, first guess at the structure, which DFT may not use (9 atoms): 11 s on 4 vCPUs (AMD EPYC).", "r²SCAN+rVV10 single point (9 atoms, 48 k-points, spin-polarised): 13 s on 4 vCPUs (AMD EPYC).", "r²SCAN+rVV10 single point (9 atoms, 200 k-points): 8 s on 16 vCPUs (Intel Xeon).", "r²SCAN+rVV10 relaxation (9 atoms, 48 k-points, 5 steps): 7 s on 16 vCPUs (AMD EPYC).", "r²SCAN+rVV10 single point with band energies (9 atoms, 48 k-points, bands at 89 k-points): 6 s on 16 vCPUs (AMD EPYC).", "r²SCAN+rVV10 single point with band energies (9 atoms, 48 k-points, bands at 10 k-points): 8 s on 4 vCPUs (AMD EPYC).", "Together these used 7.7 vCPU-minutes."]}}